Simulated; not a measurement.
{"material": "amorphous SiO₂/largely crystalline HfO₂ with an oxide layer of 50% La and 50% Sm", "family": "dipole layers between amorphous silica and largely crystalline hafnia", "design": {"dopant": "La", "codopant": "Sm", "share": 50}, "added_cations_1e14_per_cm2": {"La": 3.63, "Sm": 3.63}, "method": "Learned potentials made this structure. NEP89 quenched the two films, and PET-MAD relaxed them, and then, with every mass set to 25 u, melted the middle of the stack at 5000 K, held it at 3200 K for 4.5 ps, cooled it to 1400 K in 9 ps and then to 100 K, and relaxed it. r²SCAN in our DFT code at 500 eV (PAW, Γ point, dipole correction) then relaxed it for up to 12 steps, towards 0.12 eV/Å. Atoms tagged 0 stayed where the potentials put them, and those tagged 2 moved as one body. The undoped stacks' and crystalline oxides' values were calculated beforehand in our DFT code, with the same PAW files. A threshold shift is the vacuum step of a blank, which is the same stack with a layer of HfO₂, less this stack's. The learned potential is poor for open 4f shells, so it melted Y in place of Sm, and only the DFT relaxation tells the two apart. There Sm is trivalent, with its 4f electrons held in the core, so their levels are left out of the gap.", "check_against_measurements": "This method missed its check: for six elements, differences between mean shifts were 0.32 V off, where 0.25 was allowed and predicting no change gives 0.44. That supports a large change's direction, and not its size. The other quantities are unchecked. No measured shift was compared for Sm.", "limits": "There is no silicon channel, gate metal or fixed charge, and the layer was put at the interface by hand. The potentials have no explicit long-range electrostatics. PET-MAD's energies favour large dipoles more than r²SCAN's do, so it probably exaggerates differences between layers. The slab's free faces can set its gap. The melt's height is fixed by an assumed volume for each oxide, which the added thickness mostly repeats.", "note": "This is one small glass. Its step scatters from glass to glass by 0.6 to 1.2 V, depending on the layer, so only the mean of many is a prediction. A state's shares are as our DFT code divides it among the atoms, and another division would give other shares.", "caution": "Some of these results are doubtful; see the notes after them.", "zero_of_the_shifts": "The blank only adds HfO₂ to HfO₂, which should shift nothing, yet its vacuum step lies 0.26 ± 0.05 V from that of the stack with no layer, for an unknown cause. So the zero of these shifts is unsure by about that much, and those from the blank were mostly more negative than the measured ones.", "threshold_shift_of_all_cells_V": {"mean": -0.546, "standard_error": 0.072, "cells": 128, "mean_from_the_stack_with_no_layer": -0.282}, "r2SCAN": {"vacuum_step_hafnia_less_silica_eV": -0.044, "slab_gap_eV": 4.239, "highest_filled_state_shares": {"Si": 0.04, "O": 0.95, "Hf": 0.0, "Sm": 0.0, "La": 0.01}, "lowest_empty_state_shares": {"Si": 0.0, "O": 0.4, "Hf": 0.53, "Sm": 0.05, "La": 0.01}, "threshold_shift_V": -0.353, "largest_force_left_eV_per_angstrom": 0.117, "dopants": {"La": {"effective_coordination_number": 6.25, "oxygen_bond_angstrom": 2.443, "share_of_its_oxygens_on_Si": 0.59, "share_of_its_oxygens_on_Hf": 0.56}, "Sm": {"effective_coordination_number": 5.51, "oxygen_bond_angstrom": 2.324, "share_of_its_oxygens_on_Si": 0.6, "share_of_its_oxygens_on_Hf": 0.45}}, "Si_O_Si_bridges": 38, "oxygens_on_one_Si": 20, "O_O_bonds": 0}, "structure_from_the_learned_potentials": {"cell_angstrom": [10.5, 10.5, 30.0], "elements": "Si O O Si Si Si Si O O Si Si O Si O O O O O O Si O O Si O O O O Si O Si O Si O O O O O O Si O O O Si O Si O Si Si O Si O Si Si O O Si O O O O O O O Si O Si O O O O O O O O O O Hf O O O O O O Hf Hf O Hf Hf Hf Hf O Hf O O Hf Hf Hf O O O O O O Hf Hf O O O O O O O Hf O O Hf O O O O O Hf O Hf O O O O O O O Hf O Hf O Hf Hf O O O Hf O Hf Hf O O Sm Sm O O La La O O Sm O O La O O La O O Sm", "tags": "11100111110010101000110110011010100010101011100001110010100110110111010111121121121111111211121121112122112111212211122121112212122112112111221111111111111111111111", "positions_angstrom": [[2.282, 6.816, 17.523], [4.469, 4.697, 10.26], [8.548, 8.517, 10.414], [3.596, 3.694, 6.432], [5.059, 10.08, 8.252], [8.764, 4.354, 11.577], [1.62, 1.547, 14.196], [3.131, 2.369, 10.222], [4.525, 4.748, 16.042], [10.201, 8.35, 13.297], [6.963, 6.134, 8.02], [6.933, 4.547, 8.31], [9.148, 9.983, 10.854], [4.485, 0.013, 5.042], [0.625, 7.182, 12.671], [4.47, 0.942, 7.556], [4.355, 2.365, 12.519], [0.477, 1.61, 7.699], [4.698, 9.013, 7.105], [1.615, 8.083, 6.891], [6.612, 7.522, 11.973], [10.402, 5.89, 9.139], [4.222, 6.594, 6.385], [10.165, 3.928, 10.902], [1.716, 5.39, 11.165], [10.227, 4.294, 7.042], [6.672, 10.283, 8.419], [4.327, 9.692, 11.353], [3.05, 0.157, 11.589], [5.058, 1.201, 6.039], [8.762, 7.8, 13.948], [3.952, 9.093, 5.641], [10.019, 10.474, 9.556], [4.401, 7.62, 5.105], [2.312, 8.982, 5.682], [0.42, 6.954, 6.819], [0.512, 8.93, 14.558], [8.428, 6.353, 7.317], [4.242, 3.326, 9.51], [5.656, 6.439, 7.128], [10.022, 9.5, 12.193], [4.059, 3.789, 7.98], [3.094, 1.776, 11.75], [2.538, 0.333, 14.775], [7.092, 3.204, 9.158], [4.502, 2.638, 5.588], [7.608, 0.792, 7.52], [0.862, 3.185, 7.516], [8.03, 2.126, 8.391], [7.686, 7.233, 10.811], [0.902, 2.321, 17.866], [0.705, 4.769, 10.02], [9.959, 5.845, 7.558], [2.048, 3.235, 6.416], [8.132, 0.574, 11.396], [10.395, 0.1, 7.953], [6.84, 6.85, 9.464], [1.39, 3.783, 8.943], [3.802, 5.15, 5.784], [4.535, 9.607, 9.716], [5.598, 10.271, 12.178], [8.996, 0.065, 7.091], [9.073, 7.753, 16.546], [1.427, 5.776, 12.735], [0.916, 9.347, 7.692], [8.301, 6.976, 15.386], [5.684, 2.485, 9.561], [6.673, 7.126, 15.34], [6.688, 1.162, 6.204], [8.592, 3.712, 13.012], [2.917, 7.122, 7.3], [8.56, 5.955, 11.349], [3.719, 10.45, 20.949], [1.355, 3.755, 20.316], [3.524, 7.789, 21.264], [6.802, 0.336, 24.958], [2.503, 4.923, 15.37], [6.514, 3.403, 17.217], [8.732, 6.112, 23.318], [10.116, 5.833, 19.91], [4.702, 8.872, 14.983], [9.996, 4.072, 22.576], [10.476, 9.674, 17.928], [0.035, 0.912, 18.981], [6.777, 1.38, 16.37], [6.393, 4.042, 19.727], [4.878, 4.497, 18.32], [5.18, 6.879, 20.438], [0.247, 2.48, 21.643], [5.33, 5.913, 23.827], [9.118, 7.71, 21.142], [5.601, 2.46, 22.145], [6.204, 6.134, 22.017], [3.643, 9.504, 23.786], [7.136, 9.902, 20.069], [10.372, 6.022, 21.932], [7.669, 7.691, 22.612], [2.258, 2.849, 15.069], [2.861, 6.054, 13.512], [0.855, 8.53, 20.282], [6.714, 4.914, 24.802], [5.231, 9.548, 19.182], [0.434, 7.613, 23.082], [5.562, 9.955, 23.767], [2.672, 9.134, 19.806], [9.171, 10.149, 20.235], [7.476, 2.779, 22.868], [6.425, 8.411, 21.177], [4.138, 2.436, 20.817], [6.873, 2.604, 14.804], [2.054, 2.576, 22.702], [8.332, 5.356, 15.334], [2.806, 0.647, 22.53], [6.128, 7.983, 23.938], [5.058, 0.698, 17.055], [9.724, 7.946, 19.013], [4.029, 5.199, 20.195], [6.448, 0.368, 22.15], [4.688, 4.199, 22.804], [3.861, 8.327, 12.12], [3.576, 6.644, 24.33], [2.944, 4.175, 21.552], [3.915, 2.726, 18.229], [4.525, 1.06, 19.281], [8.611, 9.37, 23.229], [9.955, 0.904, 22.673], [5.838, 4.74, 13.375], [8.967, 2.5, 24.907], [2.722, 0.177, 18.508], [1.903, 5.738, 22.295], [4.523, 1.39, 23.354], [0.54, 4.561, 18.482], [6.573, 1.337, 19.529], [8.244, 1.028, 23.788], [5.588, 6.473, 18.506], [10.248, 9.441, 21.943], [8.368, 4.155, 24.003], [0.751, 6.834, 18.017], [1.13, 0.768, 20.68], [9.431, 2.365, 20.024], [2.526, 7.771, 23.085], [1.521, 9.702, 22.834], [7.836, 3.052, 18.85], [6.353, 4.585, 15.174], [7.626, 3.604, 10.643], [8.51, 1.359, 17.426], [6.432, 8.901, 13.702], [2.816, 1.503, 16.789], [2.773, 5.272, 17.832], [7.416, 10.225, 15.346], [9.776, 3.52, 15.207], [4.714, 6.044, 11.892], [0.819, 4.745, 13.788], [1.713, 1.978, 12.637], [9.59, 9.932, 15.962], [0.823, 4.733, 16.398], [9.195, 4.166, 17.906], [6.609, 2.063, 12.372], [0.107, 1.301, 14.782], [7.778, 8.579, 18.686], [5.55, 8.457, 17.13], [2.508, 7.012, 15.92], [3.207, 7.894, 18.307], [2.786, 8.623, 14.179]]}, "structure_after_r2SCAN": {"cell_angstrom": [10.5, 10.5, 30.0], "elements": "Si O O Si Si Si Si O O Si Si O Si O O O O O O Si O O Si O O O O Si O Si O Si O O O O O O Si O O O Si O Si O Si Si O Si O Si Si O O Si O O O O O O O Si O Si O O O O O O O O O O Hf O O O O O O Hf Hf O Hf Hf Hf Hf O Hf O O Hf Hf Hf O O O O O O Hf Hf O O O O O O O Hf O O Hf O O O O O Hf O Hf O O O O O O O Hf O Hf O Hf Hf O O O Hf O Hf Hf O O Sm Sm O O La La O O Sm O O La O O La O O Sm", "tags": "11100111110010101000110110011010100010101011100001110010100110110111010111121121121111111211121121112122112111212211122121112212122112112111221111111111111111111111", "positions_angstrom": [[2.683, 7.3, 17.323], [4.537, 4.664, 10.272], [8.792, 8.516, 10.449], [3.596, 3.694, 6.432], [5.059, 10.08, 8.252], [8.824, 4.392, 11.616], [1.645, 1.95, 14.029], [3.178, 2.331, 10.114], [4.668, 5.044, 15.812], [10.449, 8.631, 13.178], [6.963, 6.134, 8.02], [6.933, 4.547, 8.31], [9.225, 10.054, 10.89], [4.485, 0.013, 5.042], [0.826, 7.496, 12.448], [4.47, 0.942, 7.556], [4.279, 2.518, 12.484], [0.477, 1.61, 7.699], [4.698, 9.013, 7.105], [1.615, 8.083, 6.891], [6.728, 7.714, 11.879], [10.373, 5.889, 9.131], [4.222, 6.594, 6.385], [10.235, 3.981, 10.957], [1.766, 5.535, 11.024], [10.227, 4.294, 7.042], [6.672, 10.283, 8.419], [4.29, 9.86, 11.259], [2.981, 0.25, 11.639], [5.058, 1.201, 6.039], [8.989, 8.108, 13.774], [3.952, 9.093, 5.641], [9.958, 10.603, 9.539], [4.401, 7.62, 5.105], [2.312, 8.982, 5.682], [0.42, 6.954, 6.819], [0.725, 9.204, 14.452], [8.428, 6.353, 7.317], [4.295, 3.322, 9.491], [5.656, 6.439, 7.128], [10.322, 9.792, 12.084], [4.059, 3.789, 7.98], [3.06, 1.891, 11.676], [2.621, 0.788, 14.614], [7.131, 3.218, 9.17], [4.502, 2.638, 5.588], [7.608, 0.792, 7.52], [0.862, 3.185, 7.516], [8.03, 2.126, 8.391], [7.821, 7.294, 10.785], [1.225, 2.937, 17.646], [0.724, 4.8, 10.002], [9.959, 5.845, 7.558], [2.048, 3.235, 6.416], [8.079, 0.388, 11.644], [10.395, 0.1, 7.953], [6.921, 6.9, 9.453], [1.39, 3.783, 8.943], [3.802, 5.15, 5.784], [4.414, 9.666, 9.649], [5.538, 10.562, 11.966], [8.996, 0.065, 7.091], [9.262, 8.072, 16.384], [1.507, 6.038, 12.562], [0.916, 9.347, 7.692], [8.496, 7.301, 15.216], [5.733, 2.489, 9.57], [6.879, 7.512, 15.128], [6.688, 1.162, 6.204], [8.576, 3.774, 13.046], [2.917, 7.122, 7.3], [8.601, 5.983, 11.35], [4.038, 11.018, 20.75], [1.767, 4.431, 20.123], [3.904, 8.401, 21.073], [7.187, 1.048, 24.746], [2.748, 5.339, 15.1], [6.869, 4.048, 17.101], [9.117, 6.825, 23.106], [10.487, 6.491, 19.732], [5.006, 9.411, 14.78], [10.381, 4.784, 22.365], [10.83, 10.222, 17.779], [0.538, 1.478, 18.819], [6.981, 1.838, 16.434], [6.729, 4.291, 19.761], [5.246, 5.028, 18.298], [5.593, 7.639, 20.187], [0.627, 3.178, 21.446], [5.715, 6.625, 23.616], [9.504, 8.396, 20.928], [5.982, 3.221, 21.907], [6.568, 6.859, 21.79], [4.028, 10.216, 23.574], [7.575, 10.533, 19.805], [10.752, 6.728, 21.757], [8.054, 8.403, 22.4], [2.278, 3.299, 14.803], [2.995, 6.254, 13.256], [1.238, 9.188, 20.074], [7.1, 5.626, 24.59], [5.464, 9.924, 19.073], [0.82, 8.326, 22.87], [5.947, 10.667, 23.556], [3.095, 9.654, 19.563], [9.545, 10.874, 20.062], [7.861, 3.491, 22.656], [6.858, 9.106, 20.96], [4.449, 2.991, 20.657], [6.66, 2.871, 14.789], [2.439, 3.288, 22.491], [8.499, 5.684, 15.116], [3.192, 1.36, 22.318], [6.513, 8.695, 23.726], [5.233, 1.069, 16.954], [10.131, 8.496, 18.834], [4.511, 5.846, 20.081], [6.833, 1.08, 21.939], [5.073, 4.912, 22.593], [3.95, 8.465, 11.984], [3.961, 7.356, 24.118], [3.314, 4.876, 21.394], [4.313, 3.256, 18.091], [4.813, 1.579, 19.119], [8.996, 10.082, 23.017], [10.34, 1.616, 22.461], [5.952, 4.949, 13.155], [9.352, 3.212, 24.695], [2.92, 0.796, 18.389], [2.288, 6.451, 22.084], [4.908, 2.102, 23.142], [0.928, 5.188, 18.348], [6.92, 1.747, 18.874], [8.63, 1.74, 23.577], [6.037, 6.963, 18.322], [10.64, 10.151, 21.752], [8.754, 4.867, 23.791], [1.148, 7.425, 17.811], [1.531, 1.487, 20.55], [9.862, 2.996, 19.799], [2.911, 8.484, 22.874], [1.906, 10.415, 22.622], [8.256, 3.6, 18.648], [6.507, 4.903, 14.973], [7.728, 3.61, 10.627], [8.91, 2.078, 17.161], [6.779, 9.356, 13.426], [3.178, 2.077, 16.533], [3.141, 5.823, 17.848], [7.555, 10.655, 15.456], [10.052, 3.922, 15.388], [4.839, 6.267, 11.671], [0.814, 5.146, 13.667], [1.659, 2.237, 12.437], [9.802, 10.369, 15.839], [1.191, 5.286, 16.283], [9.544, 4.825, 17.769], [6.524, 2.321, 12.402], [0.163, 1.714, 14.637], [8.195, 9.251, 18.454], [5.922, 8.978, 16.867], [2.905, 7.384, 15.711], [3.593, 8.454, 18.013], [3.019, 9.08, 14.012]]}, "notes_on_the_results": {"known_limit": "Where our DFT code holds a lanthanide's 4f shell in the core, it uses pslibrary's PAW files with an added f projector. That projector was set by agreement with VASP, so a repeat in VASP isn't wholly independent. "}, "run_times": ["melt and quench of 2 cells with the learned potential PET-MAD, 64 runs (164 atoms): 2,513 to 6,662 s each on 4 vCPUs (AMD EPYC, Intel Xeon).", "r²SCAN relaxation in our DFT code, 128 runs (164 atoms): 166 to 1,082 s each on 16 vCPUs (AMD EPYC, Intel Xeon).", "HSE06 single point in our DFT code, 4 runs (164 atoms): 564 to 1,004 s each on 16 vCPUs (AMD EPYC, Intel Xeon)."]}